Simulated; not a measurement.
{"formula": "Li3SnSiO4(BO3)", "space_group": "P2_1/m", "property": "Mössbauer parameters", "of": {"nucleus": "119Sn"}, "method": {"name": "r²SCAN", "program": "dft", "known_error": "In our tests its isomer shifts missed 27 measured ones by 0.12 mm/s on average, and its splittings were typically a quarter off, and too large for tin(II)."}, "notes": ["The parameters are for atoms at rest. Velocities are for the γ ray of 23.87 keV. The splitting has the sign of eQVzz, for the excited level's tabulated quadrupole moment Q of −132 mb (Stone, IAEA, INDC(NDS)-0833, 2021).", "The isomer shift is against CaSnO₃ or SnO₂, from the density at the nucleus by a straight line that is fitted to the measured shifts of 27 sites. How well it ranks similar crystals hasn't been tested.", "Spin–orbit coupling is left out, which can move the gradients at and beside Sn. In our tests it moved some heavy elements' by next to nothing, and Bi's in Bi₂Se₃ by over half.", "The remaining notes are on the crystal's structure and ground state.", "The gap in r²SCAN is typically 20 to 30% too narrow, by our tests."], "values": {"sites": {"Sn": {"isomer_shift_mm_per_s": 0.03, "quadrupole_splitting_mm_per_s": -0.48, "Vzz_1e21_V_per_m2": 5.71, "asymmetry": 0.27, "Vzz_axis": "at 57° to its shortest bond (to O)"}}}, "structure": {"cell": {"a": 5.112, "b": 6.495, "c": 8.403, "beta": 96.23}, "sites": [["Li", "2e", 0.2184, 0.25, 0.0993], ["Li", "4f", 0.2736, 0.5162, 0.7515], ["Sn", "2e", 0.7925, 0.25, 0.68], ["Si", "2e", 0.2625, 0.25, 0.4197], ["B", "2e", 0.6839, 0.25, 0.9678], ["O", "2e", 0.1434, 0.25, 0.5896], ["O", "2e", 0.4977, 0.25, 0.8306], ["O", "2e", 0.5836, 0.25, 0.4588], ["O", "2e", 0.6097, 0.25, 0.1162], ["O", "2e", 0.9407, 0.25, 0.9272], ["O", "4f", 0.1622, 0.0597, 0.3027]], "relaxed_in": "r²SCAN", "starting_structure": "a calculated one from the Alexandria database"}, "ground_state": {"method": "r²SCAN", "program": "dft", "energy_above_hull_meV_per_atom": 69, "magnetic_order": "none"}, "notes_on_the_results": {"notes": ["By Löwdin's projections, Sn's valence shell holds 0.78 s and 1.43 p electrons, of which the p orbital along the axis of Vzz holds 0.47 electrons, and the two across it 0.48 each on average. These counts move charge from anions to cations, so they compare only between sites with like neighbours, and to about 0.03 electron. In our tests an imbalance of under 0.2 electron followed the gradient poorly. In a few test crystals an s electron was worth about +3.6 mm/s of shift, and a p electron −0.4."]}, "run_times": {"this_property": ["r²SCAN single point with electric field gradients (26 atoms, 144 k-points): 9 s on 16 vCPUs (Intel Xeon).", "r²SCAN single point (26 atoms, 144 k-points): 13 s on 16 vCPUs (Intel Xeon).", "Together these used 5.9 vCPU-minutes."]}}